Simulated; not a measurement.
{"formula": "Y2BiOsO8", "space_group": "Cmmm", "property": "magnetic ground state among collinear orders", "method": {"name": "r²SCAN", "program": "dft", "known_error": "On oxides and halides that come out as metals without a U in our tests, it told rightly whether a magnet has a net moment or is an antiferromagnet in 25 of 44, and gave moments to 32 of 38 that have no magnetic order. Its competing phases and elements may have used any of our builds. Put on one zero, their energies agreed within 0.13 meV per atom in nine of ten, but about one magnetic run in fifty ended in another state."}, "notes": ["The moments are spins alone, and a site's is that within a sphere whose radius is about 0.4 of its atom's shortest bond. That holds only a third to three quarters of a 4d or 5d ion's spin.", "A label such as O2 counts that element's sites, in the structure's order.", "The values with spin–orbit coupling rest on a further run, with no atom moved and the spins started along c. All the others leave it out.", "The polarisation is averaged over about 0.1 eV.", "Without a U, r²SCAN can turn an insulating oxide or halide with moments into a metal.", "The magnetic orders were compared without spin–orbit coupling, which is strong on Os, and can change which is lowest.", "r²SCAN can give a metal moments that are too large, or that the real one lacks, and can choose the wrong order."], "caution": "Some of these results are doubtful; see the notes after them.", "structure": {"cell": {"a": 6.998, "b": 7.096, "c": 6.765}, "sites": [["Y", "4k", 0, 0, 0.2524], ["Bi", "2b", 0.5, 0, 0], ["Os", "2c", 0.5, 0, 0.5], ["O", "4g", 0.1907, 0, 0], ["O", "4h", 0.2319, 0, 0.5], ["O", "8n", 0, 0.3187, 0.2882]], "relaxed_in": "r²SCAN", "starting_structure": "a calculated one from the Alexandria database"}, "values": {"magnetic_order": "ferromagnetic", "kind_of_order_is_decided_in_this_method": true, "net_moment_μB_per_formula_unit": 0.8, "magnetisation_T": 0.056, "site_moments_μB": {"Os": 0.4, "O2": 0.04}, "spin_polarisation_at_fermi_level_percent": 79, "with_spin_orbit": {"sizes_of_spin_moments_μB": {"Os": 0.32}, "net_spin_moment_μB_per_formula_unit": 0.65}, "without_it_on_the_same_k_points": {"sizes_of_spin_moments_μB": {"Os": 0.39}, "net_spin_moment_μB_per_formula_unit": 0.78}, "list_of_orders": [{"order": "parallel spins", "energy_meV_per_magnetic_atom": 0}, {"order": "spins opposed in none of the Os–Os pairs at 4.98 Å, all at 6.77 Å and none at 7.00 Å", "energy_meV_per_magnetic_atom": 7.5}, {"order": "spins opposed in half of the Os–Os pairs at 4.98 Å, all at 6.77 Å and all at 7.00 Å", "energy_meV_per_magnetic_atom": 9.8}, {"order": "spins opposed in half of the Os–Os pairs at 4.98 Å, all at 6.77 Å and none at 7.00 Å", "energy_meV_per_magnetic_atom": 18.8}, {"order": "spins opposed in all of the Os–Os pairs at 4.98 Å, none at 6.77 Å and none at 7.00 Å", "energy_meV_per_magnetic_atom": 23}]}, "ground_state": {"method": "r²SCAN", "program": "dft", "energy_above_hull_meV_per_atom": 73}, "notes_on_the_results": {"notes": ["By their coarse meshes of k-points, the list's energies can be several meV off.", "This is the lowest state found from eight collinear starts. The list's distances and energies, per Os, are from rougher runs with fewer k-points, on the structure relaxed from parallel spins. With the full k-points, and relaxed only where that promised a gain, the best other state lies 5.9 meV per Os higher. The list leaves out further states, from +23 up."]}}